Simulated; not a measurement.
{"formula": "Tl2SbCl5", "space_group": "C2", "property": "spin–orbit splittings at the band edges", "method": {"name": "r²SCAN with spin–orbit coupling", "program": "dft", "known_error": "In our tests on 11 semiconductors with no atom heavier than tellurium, r²SCAN's split-off energies were typically 5% under the measured ones (in Carrier and Wei, arXiv:cond-mat/0403409), while its gaps are usually too narrow, and its spin splittings have had only one test against measurement (Sakano et al., arXiv:1205.3005)."}, "notes": ["The bands, and so the gap, were made self-consistent with spin–orbit coupling, with no atom moved.", "Coordinates of k are in the reciprocal axes of the conventional cell.", "The remaining notes are on the crystal's structure and ground state.", "Without spin–orbit coupling, the gap in r²SCAN+rVV10 of a halide of Tl or Pb is typically about 10% too narrow."], "values": {"r²SCAN_gap_without_the_coupling_eV": 2.51, "r²SCAN_gap_with_the_coupling_eV": 2.45, "valence_top_at": "near k = (0.06, 0.47, −0.51)", "conduction_bottom_at": "near k = (0, 0.5, 0)", "valence_spin_splitting_meV": 18, "conduction_spin_splitting_meV": 13}, "structure": {"cell": {"a": 12.247, "b": 5.737, "c": 8.77, "beta": 116.36}, "sites": [["Tl", "4c", 0.2189, 0, 0.7205], ["Sb", "2a", 0, 0.9749, 0], ["Cl", "2a", 0, 0.3981, 0], ["Cl", "4c", 0.0411, -0.0061, 0.319], ["Cl", "4c", 0.2377, 0.0023, 0.1094]], "relaxed_in": "r²SCAN+rVV10", "starting_structure": "a calculated one from the Alexandria database"}, "ground_state": {"method": "r²SCAN+rVV10", "program": "dft", "energy_above_hull_meV_per_atom": 73, "magnetic_order": "none"}, "notes_on_the_results": {"notes": ["Without the coupling, neither edge is a threefold level that lies clear of the other bands, so no split-off energy is given.", "Spins at the valence edge: the band's two branches lie 18 meV apart, with their spins roughly along [0 1 0]. The edge is a valley away from the k-points at which time reversal makes them meet, so it has no linear coefficient. Of such points the band comes nearest to the edge at the zone-boundary point k = (0.5, 0.5, −0.5), 21 meV lower, near which its branches part by 2αk, with α of 0.07 eV Å roughly along [2 2 3] and under 0.05 across it.", "Spins at the conduction edge: the band's two branches lie 13 meV apart, with their spins along [0 1 0]. The edge is a valley away from the k-points at which time reversal makes them meet, so it has no linear coefficient. Of such points the band comes nearest to the edge at the zone-boundary point k = (0.5, 0.5, 0), 10 meV higher, near which its branches part by 2αk, with α of 0.09 eV Å roughly along [1 0 3], under 0.05 roughly along [0 1 0], and next to nothing at right angles to both.", "The remaining notes are on the crystal's structure and ground state.", "The crystal lies 73 meV per atom above another structure of this formula, one built by analogy with a form of K₂SbCl₅, in space group P2_1/c."]}, "run_times": {"this_property": ["r²SCAN single point, 2 runs (8 atoms): 8 s (36 k-points) and 19 s (180 k-points) on 4 vCPUs (Intel Xeon).", "r²SCAN single point with band energies, 3 runs (8 atoms, 36 k-points): from 10 s (bands at 15 k-points) to 20 s (bands at 79 k-points) on 4 vCPUs (Intel Xeon), summing to 42 s.", "r²SCAN+SOC single point with band energies (8 atoms, 36 k-points, with a search for the band edges over many further k-points): 30 s on 16 vCPUs (Intel Xeon).", "Together these used 13 vCPU-minutes."]}}